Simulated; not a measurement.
{"formula": "Na2AgMnCl6", "space_group": "P1", "property": "magnetic ground state among collinear orders", "method": {"name": "r²SCAN+U (U = 1.7 eV on Mn)", "program": "dft", "known_error": "On oxides and halides with a U in our tests, it told rightly whether a magnet has a net moment or is an antiferromagnet in 158 of 184, missed measured ordered moments by 0.3 μB on average, and gave an order to 10 of 11 that really have none. Its competing phases and elements may have used any of our builds. Put on one zero, their energies agreed within 0.13 meV per atom in nine of ten, but about one magnetic run in fifty ended in another state."}, "notes": ["The moments are spins alone, and a site's is that within a sphere whose radius is about 0.4 of its atom's shortest bond.", "A label such as Cl1 counts that element's sites, in the structure's order.", "The polarisation is averaged over about 0.1 eV."], "caution": "Some of these results are doubtful; see the notes after them.", "values": {"magnetic_order": "ferromagnetic", "kind_of_order_is_decided_in_this_method": true, "net_moment_μB_per_formula_unit": 4.0, "magnetisation_T": 0.2, "site_moments_μB": {"Ag": -0.24, "Mn": 4.2, "Cl1": -0.03, "Cl2": -0.04, "Cl3": -0.05, "Cl4": -0.06, "Cl5": -0.05, "Cl6": -0.05}, "spin_polarisation_at_fermi_level_percent": 100, "whole_band_gap_of_the_insulating_spin_eV": 4.03, "list_of_orders": [{"order": "parallel spins", "energy_meV_per_magnetic_atom": 0}, {"order": "spins opposed in none of the Mn–Mn pairs at 6.69 Å, all at 6.72 Å and none at 7.01 Å", "energy_meV_per_magnetic_atom": 34}, {"order": "spins opposed in none of the Mn–Mn pairs at 6.69 Å, all at 6.72 Å and all at 7.01 Å", "energy_meV_per_magnetic_atom": 108}, {"order": "spins opposed in all of the Mn–Mn pairs at 6.69 Å, none at 6.72 Å and all at 7.01 Å", "energy_meV_per_magnetic_atom": 110}]}, "structure": {"cell": {"a": 6.715, "b": 6.82, "c": 7.014, "alpha": 62.25, "beta": 61.77, "gamma": 59.23}, "sites": [["Na", "1a", 0, 0, 0], ["Na", "1a", 0.4965, 0.4896, 0.5135], ["Ag", "1a", 0.2053, 0.198, 0.3998], ["Mn", "1a", 0.7021, 0.6947, 0.9061], ["Cl", "1a", 0.0482, 0.8127, 0.6845], ["Cl", "1a", 0.353, 0.5781, 0.1485], ["Cl", "1a", 0.4487, 0.0522, 0.6695], ["Cl", "1a", 0.5731, 0.9242, 0.1657], ["Cl", "1a", 0.8331, 0.4406, 0.6707], ["Cl", "1a", 0.9353, 0.334, 0.1635]], "relaxed_in": "r²SCAN+U (U = 1.7 eV on Mn)", "starting_structure": "a calculated one from the Alexandria database"}, "ground_state": {"method": "r²SCAN+U", "program": "dft", "energy_above_hull_meV_per_atom": 13}, "notes_on_the_results": {"notes": ["By their coarse meshes of k-points, the list's energies can be several meV off.", "The pairs that Cl bridges at over 140° are Ag–Cl–Mn at 4.83 to 5.00 Å (143 to 146°), all opposed.", "This is the lowest state found from 21 collinear starts. The list's distances and energies, per Mn, are from rougher runs with fewer k-points, on the structure relaxed from parallel spins. With the two compared states relaxed and with the full k-points, the best other state lies 26 meV per Mn higher. The list leaves out further states, from +111 up.", "The electrons with a U may settle in several states, and this is the lowest that a search found in this cell.", "It is a half-metal, with its gap in the minority spin.", "The crystal comes out as a metal with its U, which suits insulators: a U favours moments, and an order of charges or orbitals that would open a gap can be missed."]}}